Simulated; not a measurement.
{"material": "P6₃/mmc WB₂(0001) on Fm-3m Cu(111)", "family": "joints between two conductors", "design": {"substrate": "Cu", "film": "WB2", "fit": 1}, "method": "One abrupt interface between two stoichiometric slabs in vacuum, at 0 K, with the film strained to the substrate. Indices are on the axes of each space group's standard setting. Each crystal was relaxed beforehand in r²SCAN+rVV10 in VASP. The learned potential PET-MAD ranked its faces and endings, and with D3 chose the arrangement, and but for magnetic metals and some other magnets set the film's thinning and inner displacements and each slab's far face, which DFT holds as they are. r²SCAN+rVV10 in our DFT code (PAW, 480 eV, dipole correction) relaxed up to 6 Å on each side of the interface, and the same atoms of each slab alone, for up to three pairs of endings. The values are those of the pair with the highest work of separation less the cost of its two cuts, which is the potential's less what the bare slabs gain in DFT.", "check_against_measurements": {"summary": "The works were compared with published values for 30 pairs. The 6 pairs of solid elements, whose values rest on estimated surface energies, were 0.27 J/m² off (root mean square), but the 24 of a metal on a carbide, nitride or boride, mostly measured as liquid drops and then raised by 28% (the median by which the solid metals' calculated surface energies exceed their liquids' measured surface tensions), were 1.3 J/m² too high on average, and their differences hardly beat predicting none (1.15 against 1.26 J/m²). The work functions of 41 faces, nearly all of elements, were 0.31 eV off, and 0.11 eV too low on average. Works between other compounds, and the distance, are unchecked. About a fifth of the library was added after this comparison: most of its magnets, ordered alloys and semimetals, every crystal of over 24 atoms, and those with Pr, Nd or a noble gas.", "properties": {"work of separation": {"bar": "missed, with an error in a change of 1.18 J/m², against a bar of 0.45 and 1.44 for predicting no change", "least_change_taken_as_resolved": "1.45 J/m²"}, "contact potential": {"bar": "missed, with an error in a change of 0.41 eV, against a bar of 0.30 and 0.82 for predicting no change", "least_change_taken_as_resolved": "0.45 eV"}}}, "warnings": ["Nothing tests how far the two crystals would react in time, or whether this interface could be grown. Other faces, endings or oxygen contents can give very different values."], "substrate": {"formula": "Cu", "space_group": "Fm-3m", "lattice_lengths_A": [3.569, 3.569, 3.569], "face": "(111)", "cells_in_the_ending": 1, "outer_planes_before_relaxing": "Cu, Cu at 2.1 Å", "bare_work_function_eV": 4.93}, "film": {"formula": "WB2", "space_group": "P6_3/mmc", "lattice_lengths_A": [3.006, 3.006, 13.93], "face": "(0001)", "cells_in_the_ending": 1, "outer_planes_before_relaxing": "W, B at 1.6 Å, B at 2.2 Å", "on_the_relaxed_bare_face": "each element's outermost atom lies at a depth of 0.0 Å for W and 1.5 Å for B", "note": "The lattice lengths are the unstrained crystal's, and the bare levels the strained film's.", "bare_work_function_eV": 4.95}, "fit": "3 cells of WB₂(0001) on 4 of Cu(111), with [01-10] along [10-1], in 22.1 Å² and 60 atoms; the film is strained by −3.0% and −3.0% in the plane and +1.9% along its normal", "values": {"work_of_separation_J_per_m2": 4.16, "shortest_distance_across_A": 2.52, "contact_potential_eV": 0.03}, "standard_errors": {}, "definitions": {"work_of_separation_J_per_m2": "The energy to part the interface into two relaxed slabs, with the film still strained.", "shortest_distance_across_A": "The shortest distance between an atom of the substrate and one of the film.", "contact_potential_eV": "The film's work function less the substrate's, on the bare faces that join."}, "search": ["the learned potential PET-MAD, with D3's dispersion, relaxed 32 placings of 2 pairs of endings, and has a work of separation of 4.64 J/m² for this one", "WB₂ ends, before relaxing and in one cell of its face, in W, B at 1.6 Å, B at 2.2 Å"], "other_endings": ["in the same DFT with WB₂ ending in B₂, W at 1.6 Å, which ranks 1.11 J/m² behind: contact potential +1.54 eV and work of separation 3.03 J/m², with a bare work function of 6.47 eV for WB₂ and B–Cu nearest across (its joined cell's furthest atom, of B, moved 0.12 Å)"], "bonding": "shortest distance across 2.52 Å (W–Cu, the film's atom first); contacts within 1.17 times their covalent radii and 0.7 Å of both atoms' shortest: W–Cu 54.4 per nm² at 2.52–3.14 Å", "structure": {"cell_A": [[5.048, 0.0, 0.0], [-2.524, 4.372, 0.0], [0.0, 0.0, 38.4]], "symbols": "Cu Cu Cu Cu Cu Cu Cu Cu Cu Cu Cu Cu Cu Cu Cu Cu Cu Cu Cu Cu Cu Cu Cu Cu B B W B B W B B W B B W B B W B B W B B W B B W B B W B B W B B W B B W", "substrate_atoms": 24, "positions_from_the_learned_potential_A": [[1.26, 0.72, 6.72], [-0.0, 1.45, 8.75], [0.0, 0.0, 10.78], [1.27, 0.72, 12.81], [0.05, 1.46, 14.84], [5.04, 0.01, 16.93], [0.0, 2.91, 6.72], [-1.26, 3.64, 8.75], [-1.26, 2.19, 10.78], [0.0, 2.92, 12.81], [-1.29, 3.61, 14.85], [-1.17, 2.05, 16.89], [3.79, 0.72, 6.72], [2.52, 1.45, 8.75], [2.53, 0.0, 10.78], [3.79, 0.74, 12.81], [2.53, 1.46, 14.86], [2.35, 0.02, 16.89], [2.52, 2.91, 6.72], [1.26, 3.64, 8.75], [1.27, 2.19, 10.78], [2.51, 2.92, 12.81], [1.24, 3.69, 14.85], [1.35, 2.34, 16.9], [-0.01, 2.91, 31.67], [4.2, 1.45, 31.68], [3.36, 2.91, 30.05], [4.2, 1.45, 28.44], [3.36, 2.91, 27.8], [4.2, 1.45, 26.24], [-0.01, 2.91, 24.58], [3.36, 2.91, 24.58], [4.2, 1.45, 22.94], [3.36, 2.91, 21.36], [4.19, 1.47, 20.73], [3.32, 2.97, 19.16], [2.52, 4.37, 31.67], [1.67, 2.91, 31.68], [0.83, 4.37, 30.05], [1.67, 2.91, 28.44], [0.83, 4.36, 27.8], [1.67, 2.91, 26.24], [2.51, 4.37, 24.58], [0.83, 4.37, 24.58], [1.67, 2.91, 22.94], [0.83, 4.37, 21.36], [1.66, 2.89, 20.73], [0.9, 4.37, 19.16], [2.52, 1.45, 31.67], [-0.85, 4.37, 31.68], [0.83, 1.45, 30.05], [-0.85, 4.37, 28.44], [0.83, 1.45, 27.8], [-0.85, 4.37, 26.24], [2.51, 1.45, 24.58], [0.83, 1.45, 24.58], [-0.85, 4.37, 22.94], [0.83, 1.45, 21.36], [-0.83, 4.37, 20.73], [0.8, 1.39, 19.17]], "relaxed_positions_A": [[1.26, 0.72, 6.72], [-0.0, 1.45, 8.75], [0.0, 0.0, 10.78], [1.29, 0.72, 12.82], [0.07, 1.44, 14.88], [5.07, -0.01, 16.98], [0.0, 2.91, 6.72], [-1.26, 3.64, 8.75], [-1.26, 2.19, 10.78], [0.01, 2.91, 12.83], [-1.26, 3.61, 14.88], [-1.14, 2.05, 16.93], [3.79, 0.72, 6.72], [2.52, 1.45, 8.75], [2.53, 0.0, 10.78], [3.8, 0.73, 12.83], [2.56, 1.46, 14.88], [2.38, 0.02, 16.92], [2.52, 2.91, 6.72], [1.26, 3.64, 8.75], [1.27, 2.19, 10.78], [2.53, 2.92, 12.83], [1.27, 3.67, 14.88], [1.38, 2.32, 16.94], [-0.01, 2.9, 31.75], [4.2, 1.44, 31.75], [3.36, 2.9, 30.13], [4.2, 1.44, 28.52], [3.36, 2.9, 27.88], [4.2, 1.44, 26.31], [-0.01, 2.9, 24.66], [3.36, 2.9, 24.66], [4.2, 1.44, 23.0], [3.36, 2.9, 21.38], [4.19, 1.45, 20.76], [3.33, 2.94, 19.22], [2.52, 4.36, 31.75], [1.67, 2.9, 31.75], [0.83, 4.36, 30.13], [1.67, 2.9, 28.52], [0.83, 4.36, 27.88], [1.67, 2.9, 26.31], [2.52, 4.36, 24.66], [0.83, 4.36, 24.66], [1.67, 2.9, 23.0], [0.83, 4.35, 21.38], [1.67, 2.89, 20.77], [0.88, 4.35, 19.22], [2.52, 1.44, 31.75], [-0.85, 4.36, 31.75], [0.83, 1.44, 30.13], [-0.85, 4.36, 28.52], [0.83, 1.44, 27.88], [-0.85, 4.36, 26.31], [2.52, 1.44, 24.66], [0.83, 1.44, 24.66], [-0.85, 4.35, 23.0], [0.83, 1.44, 21.38], [-0.84, 4.35, 20.76], [0.81, 1.4, 19.22]], "largest_force_eV_per_A": 0.026}, "run_times": ["structure search with the learned potential PET-MAD and D3 (60 atoms): 175 s on 16 vCPUs (AMD EPYC).", "r²SCAN+rVV10 relaxation of a slab in our DFT code, 5 runs (24 to 60 atoms): 22 to 115 s each on 16 vCPUs (AMD EPYC).", "r²SCAN+rVV10 single point of a slab in our DFT code, 5 runs (24 to 60 atoms): 17 to 291 s each on 16 vCPUs (AMD EPYC, Intel Xeon)."]}